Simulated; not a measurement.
{"formula": "Na4PbPd3O8", "space_group": "C2/m", "property": "electric field gradients and quadrupole couplings", "method": {"name": "r²SCAN", "program": "dft", "known_error": "In our tests on 74 crystals, 83 quadrupole couplings of various elements lay typically 10% from the measured ones, and within 25% four times in five, though small ones can be far off."}, "notes": ["The gradients are for atoms at rest. Vzz is the tensor's principal value of largest size. A coupling is the size of eQVzz/h, for the isotope's tabulated quadrupole moment Q (Stone, IAEA, INDC(NDS)-0833, 2021). A site's number counts its element's sites in the structure's order.", "Spin–orbit coupling is left out, which can move the gradients at and beside Pb. In our tests it moved some heavy elements' by next to nothing, and Bi's in Bi₂Se₃ by over half.", "We haven't compared a gradient at Pb with measurement, so the known error doesn't cover it."], "caution": "Some of these results are doubtful; see the notes after them.", "values": {"sites": {"Na1": {"Vzz_1e21_V_per_m2": 1.7, "asymmetry": 0.29, "Vzz_axis": "at 86° to its shortest bond (to O)", "isotope": "23Na", "quadrupole_coupling_size_MHz": 4.27, "highest_NQR_line_MHz": 2.17}, "Na2": {"Vzz_1e21_V_per_m2": 2.43, "asymmetry": 0.39, "Vzz_axis": "at 89° to its shortest bond (to O)", "isotope": "23Na", "quadrupole_coupling_size_MHz": 6.11, "highest_NQR_line_MHz": 3.13}, "Na3": {"Vzz_1e21_V_per_m2": -1.98, "asymmetry": 0.7, "Vzz_axis": "towards a neighbouring O", "isotope": "23Na", "quadrupole_coupling_size_MHz": 4.99, "highest_NQR_line_MHz": 2.69}, "Pb": {"Vzz_1e21_V_per_m2": 22.5, "asymmetry": 0.69}, "Pd1": {"Vzz_1e21_V_per_m2": null}, "Pd2": {"Vzz_1e21_V_per_m2": null}, "O1": {"Vzz_1e21_V_per_m2": -5.54, "asymmetry": 0.14, "isotope": "17O", "quadrupole_coupling_size_MHz": 3.43, "highest_NQR_line_MHz": 1.02}, "O2": {"Vzz_1e21_V_per_m2": -8.85, "asymmetry": 0.93, "isotope": "17O", "quadrupole_coupling_size_MHz": 5.48, "highest_NQR_line_MHz": 1.46}, "O3": {"Vzz_1e21_V_per_m2": -11.6, "asymmetry": 0.61, "isotope": "17O", "quadrupole_coupling_size_MHz": 7.21, "highest_NQR_line_MHz": 2.03}}}, "structure": {"cell": {"a": 11.998, "b": 6.118, "c": 6.162, "beta": 117.15}, "sites": [["Na", "2a", 0, 0, 0], ["Na", "2b", 0, 0.5, 0], ["Na", "4f", 0.25, 0.25, 0.5], ["Pb", "2c", 0, 0, 0.5], ["Pd", "2d", 0, 0.5, 0.5], ["Pd", "4e", 0.25, 0.25, 0], ["O", "4i", 0.2093, 0, 0.7573], ["O", "4i", 0.3119, 0, 0.2497], ["O", "8j", 0.0359, 0.2637, 0.31]], "relaxed_in": "r²SCAN", "starting_structure": "a calculated one from the Alexandria database"}, "ground_state": {"method": "r²SCAN", "program": "dft", "energy_above_hull_meV_per_atom": 61, "magnetic_order": "none"}, "notes_on_the_results": {"notes": ["In 10²¹ V/m², Vzz comes out as −1.65 (asymmetry 0.05) at Pd1 and −13.1 (asymmetry 0.49) at Pd2. That isn't given as a value, since it's what is left of large parts that cancel, on which our codes have disagreed.", "Where the asymmetry is near 1, Vzz's sign and axis say little.", "The remaining notes are on the crystal's structure and ground state.", "In our tests on compounds of Rh, Ir, Pd, Pt or Au with oxygen or a halogen, so narrow a gap in r²SCAN was typically 45 to 65% narrower than HSE06's, which may itself be too wide."]}, "run_times": {"this_property": ["r²SCAN single point with electric field gradients (16 atoms, 200 k-points): 9 s on 16 vCPUs (Intel Xeon)."]}}